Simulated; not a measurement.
{"formula": "Cu2SiS3", "space_group": "Cmc2_1", "property": "phonon spectrum", "method": {"name": "harmonic phonons by finite displacements in r²SCAN", "program": "The DFT code for the forces and phonopy 4.13 for the interpolation, with our own scripts for the force constants and sums", "known_error": "In our tests of r²SCAN on insulators without moments, the highest optical frequency at Γ, without any longitudinal shift, was typically 1.3% from the measured one (91 crystals) and the entropy at 298 K 1.2% (62), with nine in ten within about 6 and 4%, but one soft polar mode was 30% too low."}, "notes": ["The force constants are from frozen waves at 6 distinct wavevectors, on a superlattice that is at least 12 Å across.", "The LO–TO splitting is from Born charges and ε∞ found by perturbation theory with r²SCAN.", "The optical frequencies at Γ are without the shift of the longitudinal modes.", "The sums over the modes are given whether or not the crystal survives to each temperature, and leave out anharmonicity and thermal expansion.", "An instability between the calculated wavevectors could be missed, as could a weak one to a uniform strain.", "The Debye temperature is that of a Debye spectrum with the same mean frequency, and can lie far from the usual one, which rests on the sound waves.", "The dispersion's lines are in the reciprocal axes of the conventional cell, and run from Γ up to the wave that doubles the primitive cell. A point with * is interpolated, which is least sure for the lowest branches, and can make a real mode imaginary. At ζ = 0 the longitudinal modes have their shift for that direction.", "Wavevectors q are in the reciprocal axes of the conventional cell.", "The remaining notes are on the crystal's structure and ground state.", "r²SCAN puts Cu's and Ag's filled d levels too high, so such a compound's gap is typically 0.6 to 1.1 eV too narrow, and can close."], "structure": {"cell": {"a": 10.912, "b": 6.351, "c": 6.043}, "sites": [["Cu", "8b", 0.1614, 0.1638, 0], ["Si", "4a", 0, 0.3309, 0.471], ["S", "4a", 0, 0.3448, 0.8429], ["S", "8b", 0.1616, 0.177, 0.375]], "relaxed_in": "r²SCAN", "starting_structure": "a calculated one from the Materials Project"}, "values": {"has_imaginary_modes": false, "highest_frequency_cm-1": 587, "optical_frequencies_at_gamma_cm-1": [69, 72, 89, 92, 96, 101, 114, 117, 123, 162, 163, 166, 189, 200, 246, 251, 259, 276, 280, 284, 284, 296, 299, 305, 320, 335, 363, 402, 438, 484, 506, 552, 553], "highest_longitudinal_frequency_at_gamma_cm-1": 583, "frequencies_at_zone_boundary_cm-1": {"q = (0, 0, 1/2)": [60, 60, 60, 60, 76, 76, 94, 94, 115, 115, 118, 118, 171, 171, 180, 180, 213, 213, 253, 253, 281, 281, 288, 288, 297, 297, 300, 300, 367, 367, 426, 426, 505, 505, 554, 554], "q = (1, 0, 0)": [65, 73, 75, 76, 83, 83, 83, 93, 94, 119, 121, 126, 165, 175, 177, 189, 217, 240, 245, 245, 264, 271, 285, 295, 296, 300, 305, 313, 333, 362, 402, 429, 496, 508, 555, 587], "q = (1/2, 1/2, 0)": [65, 71, 71, 72, 77, 86, 91, 92, 103, 111, 119, 127, 166, 169, 177, 197, 213, 235, 240, 244, 276, 281, 284, 289, 290, 299, 309, 311, 333, 362, 401, 432, 507, 508, 556, 573], "q = (1/2, 1/2, 1/2)": [73, 73, 78, 78, 84, 84, 95, 95, 107, 107, 122, 122, 180, 180, 192, 192, 220, 220, 244, 244, 276, 276, 285, 285, 295, 295, 300, 300, 361, 361, 418, 418, 509, 509, 564, 564], "q = (1, 0, 1/2)": [75, 75, 79, 79, 85, 85, 94, 94, 105, 105, 125, 125, 180, 180, 194, 194, 217, 217, 243, 243, 275, 275, 289, 289, 291, 291, 305, 305, 360, 360, 417, 417, 505, 505, 569, 569]}, "dispersion_cm-1": {"(ζ, 0, 0)": {"ζ = 0": [0, 0, 0, 69, 72, 89, 92, 96, 101, 114, 117, 123, 162, 165, 166, 189, 200, 246, 251, 259, 276, 280, 284, 287, 296, 300, 305, 320, 335, 363, 402, 438, 484, 506, 553, 583], "ζ = 1/2*": [42, 49, 77, 78, 80, 86, 87, 89, 96, 113, 115, 125, 163, 170, 170, 193, 208, 244, 245, 252, 266, 275, 285, 292, 298, 301, 303, 317, 334, 362, 402, 434, 490, 507, 554, 585], "ζ = 1": [65, 73, 75, 76, 83, 83, 83, 93, 94, 119, 121, 126, 165, 175, 177, 189, 217, 240, 245, 245, 264, 271, 285, 295, 296, 300, 305, 313, 333, 362, 402, 429, 496, 508, 555, 587]}, "(0, ζ, 0)": {"ζ = 0": [0, 0, 0, 69, 72, 89, 92, 96, 101, 114, 117, 123, 162, 163, 167, 189, 200, 246, 251, 259, 276, 280, 284, 289, 296, 299, 305, 321, 335, 365, 402, 439, 506, 515, 552, 553], "ζ = 1/2*": [61, 64, 67, 81, 82, 86, 89, 94, 99, 113, 119, 127, 163, 172, 175, 195, 213, 236, 236, 249, 273, 285, 287, 289, 291, 299, 307, 312, 332, 362, 401, 432, 507, 512, 552, 574], "ζ = 1": [65, 73, 75, 76, 83, 83, 83, 93, 94, 119, 121, 126, 165, 175, 177, 189, 217, 240, 245, 245, 264, 271, 285, 295, 296, 300, 305, 313, 333, 362, 402, 429, 496, 508, 555, 587]}, "(0, 0, ζ)": {"ζ = 0": [0, 0, 0, 69, 73, 89, 92, 96, 101, 114, 117, 123, 162, 163, 166, 189, 200, 246, 251, 259, 276, 284, 284, 288, 296, 299, 305, 320, 339, 363, 431, 438, 484, 511, 552, 553], "ζ = 1/4*": [37, 37, 67, 70, 80, 84, 84, 96, 102, 114, 116, 120, 162, 169, 169, 187, 200, 239, 248, 257, 277, 284, 284, 287, 296, 299, 303, 315, 353, 364, 428, 433, 492, 510, 553, 554], "ζ = 1/2": [60, 60, 60, 60, 76, 76, 94, 94, 115, 115, 118, 118, 171, 171, 180, 180, 213, 213, 253, 253, 281, 281, 288, 288, 297, 297, 300, 300, 367, 367, 426, 426, 505, 505, 554, 554]}}, "density_of_states": {"bin_width_cm-1": 40, "percent_of_modes": [0, 11, 18, 3, 11, 6, 10, 18, 2, 3, 6, 0, 6, 2, 3]}, "mean_frequency_cm-1": 243, "mean_frequency_by_element_cm-1": {"Cu": 119, "Si": 365, "S": 285}, "debye_temperature_of_the_mean_frequency_K": 466, "widest_gap_cm-1": 45, "branch_groups": [{"branches": 12, "range_cm-1": [0, 131], "kinetic_energy_percent": {"Cu": 80, "S": 16}}, {"branches": 16, "range_cm-1": [158, 321], "kinetic_energy_percent": {"S": 72, "Cu": 15, "Si": 12}}, {"branches": 2, "range_cm-1": [330, 368], "kinetic_energy_percent": {"S": 88, "Si": 12}}, {"branches": 2, "range_cm-1": [401, 439], "kinetic_energy_percent": {"S": 53, "Si": 47}}, {"branches": 2, "range_cm-1": [484, 515], "kinetic_energy_percent": {"Si": 57, "S": 43}}, {"branches": 2, "range_cm-1": [550, 587], "kinetic_energy_percent": {"Si": 61, "S": 39}}], "zero_point_energy_meV_per_atom": 45.2, "vibrational_free_energy_meV_per_atom": {"50 K": 45, "100 K": 42, "200 K": 27, "298 K": 3, "600 K": -112, "1000 K": -321}, "vibrational_entropy_J_per_K_mol_atoms": {"50 K": 2.8, "100 K": 8.7, "200 K": 19.6, "298 K": 27.7, "600 K": 43.9, "1000 K": 56.3}, "isochoric_heat_capacity_J_per_K_mol_atoms": {"50 K": 5.6, "100 K": 12.0, "200 K": 19.0, "298 K": 21.7, "600 K": 24.0, "1000 K": 24.6}, "isochoric_specific_heat_at_298_K_J_per_g_K": 0.518, "mean_on_site_force_constant_N_per_m": {"Cu": 67, "Si": 266, "S": 179}, "rms_displacement_along_one_axis_at_298_K_Å": {"Cu": 0.117, "Si": 0.081, "S": 0.087}, "rms_displacement_along_one_axis_at_0_K_Å": {"Cu": 0.052, "Si": 0.048, "S": 0.049}, "rms_displacement_by_axis_at_298_K_Å": {"Cu": {"a": 0.122, "b": 0.118, "c": 0.11}, "Si": {"a": 0.081, "b": 0.081, "c": 0.08}, "S": {"a": 0.087, "b": 0.087, "c": 0.086}}}, "ground_state": {"method": "r²SCAN", "program": "dft", "energy_above_hull_meV_per_atom": 8, "magnetic_order": "none"}, "notes_on_the_results": {"notes": ["The zone's boundary is listed only where a wave doubles the cell. The softest mode there has 70% of its kinetic energy on Cu and 25% on S, and moves the atoms mostly along a. Cu moves furthest."]}, "run_times": {"this_property": ["r²SCAN single point (12 atoms, 128 k-points): 15 s on 4 vCPUs (AMD EPYC).", "r²SCAN single point, 89 runs: from 7 s (12 atoms, 128 k-points) to 24 s (24 atoms, 64 k-points) on 16 vCPUs (AMD EPYC), summing to 24 min.", "r²SCAN DFPT permittivity and Born charges with their ground state (12 atoms, 72 k-points, further k-points of its own for the field's response): 23 s on 16 vCPUs (AMD EPYC).", "phonopy, phonon spectrum and thermal properties from given force constants (12 atoms): 3 s on 4 vCPUs (AMD EPYC).", "phonopy, phonon density of states from given force constants (12 atoms): 2 s on 4 vCPUs (AMD EPYC).", "phonopy, phonon dispersion from given force constants (12 atoms): 2 s on 4 vCPUs (AMD EPYC).", "Together these used 6.5 vCPU-hours."]}}